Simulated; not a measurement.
{"formula": "Sr2Ca3Pt4", "space_group": "P2_1/c", "property": "orbital make-up of the electronic states", "method": {"name": "r²SCAN, with Löwdin's projections of the states", "program": "our DFT code", "known_error": "In our tests on 61 crystals, our DFT code and VASP agreed within 0.05 eV on a centre and 1 point on a share nine times in ten, but another choice of orbitals often changes a share by 10 to 60% of itself, and typically moves a centre by 0.1 eV, or by 0.3 for an early metal's d and 0.7 for a metal's p."}, "notes": ["Our DFT code projects the states on free atoms' orbitals, made orthogonal by Löwdin's method, and our own script averages over energy, so counts and shares are approximate.", "A shell's centre is the mean energy of the middle 80% of its filled states, over all its element's atoms, and its marks are the means around their 10% and 90% points. Its count includes its share of the bonds, so a formally empty shell has one too.", "Energies are from the Fermi level, and states are counted down to −12 eV. A shell may have gaps between its marks, so its centre is a mean and needn't be a level. Weight in a distant band can pull a mark far out, and the centre too.", "Densities of states are of both spins, and are converged to about 5%, except beside narrow peaks and in dips. Those at the Fermi level are averaged over about 0.1 eV, so beside a steep edge they take in its tail.", "The empty d shells of Sr and Ca are projected on for the shares, and not for the counts.", "The d shells of Sr and Ca are wide enough to take in part of the neighbours' states, so their weight at the Fermi level can be too high.", "These states are calculated without spin–orbit coupling, which would split Pt 5d."], "caution": "Some of these results are doubtful; see the notes after them.", "structure": {"cell": {"a": 7.897, "b": 7.889, "c": 7.628, "beta": 108.8}, "sites": [["Sr", "4e", 0.307, 0.1755, 0.4307], ["Ca", "2a", 0, 0, 0], ["Ca", "4e", 0.2543, 0.6747, 0.2515], ["Pt", "4e", 0.004, 0.1243, 0.624], ["Pt", "4e", 0.4181, 0.5352, 0.6314]], "relaxed_in": "r²SCAN", "starting_structure": "a calculated one from the Alexandria database"}, "values": {"filled_shells": {"Pt 5d": {"electrons_per_atom": 9.5, "centre_eV": -2.7, "lower_mark_eV": -3.6, "upper_mark_eV": -1.8}}, "states_at_the_fermi_level_per_eV_per_atom": 0.36, "mean_states_per_eV_per_atom_in_ranges_from_the_fermi_level": {"−1.5 to 0 eV": 0.37, "−0.3 to 0 eV": 0.35, "0 to 0.3 eV": 0.34, "0 to 1.5 eV": 0.46}, "shares_at_the_fermi_level_percent": {"Ca 3d": 24, "Sr 4d": 22, "Pt 5d": 12, "the rest": 42}, "states_at_the_fermi_level_per_eV_per_atom_of_its_element": {"Sr 4d": 0.35, "Ca 3d": 0.26, "Pt 5d": 0.098}}, "ground_state": {"method": "r²SCAN", "program": "our DFT code", "energy_above_hull_meV_per_atom": 0, "magnetic_order": "none"}, "notes_on_the_results": {"notes": ["Within 1.5 eV of the Fermi level the density of states, per eV and atom and averaged over about 0.1 eV, is highest (0.99) at −1.40 eV. It stays above half of that from −1.63 to −1.12 eV, which reaches beyond those 1.5 eV. Unaveraged, it is under 0.002, as in a gap or a very light band, from about −1.03 to −0.83 eV.", "The rest of the states lies in shells that aren't named, such as most elements' outer s, or in no orbital, as between the atoms. At the Fermi level it is so large that the named shells are a poor description. Most metals' empty p shells aren't projected on, so their neighbours' counts and shares take in part of that weight."]}, "run_times": {"this_property": ["Our DFT code, r²SCAN single point with density of states, 2 runs (18 atoms, 5×5×5 k-mesh, 9×9×9 k-mesh for the density of states): 63 to 90 s each on 16 vCPUs (AMD EPYC).", "Of these, the runs added for the analysis of the shells (methods run: r²SCAN) used 24 vCPU-minutes.", "Of these, the runs added for the analysis of the Fermi level (methods run: r²SCAN) used 17 vCPU-minutes.", "A calculation may also rest on runs that weren't added for it."]}}